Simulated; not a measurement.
{"material": "amorphous Al₃₉Hf₃₄Ti₂₇ oxide", "family": "amorphous high-κ oxides", "design": {"base": "Al", "second": "Hf", "second_percent": 34, "third": "Ti", "third_percent": 27, "fourth": null, "fourth_percent": 0, "nitrogen": 0}, "nominal_atomic_percent": {"Al": 13.9, "Hf": 12.12, "O": 64.35, "Ti": 9.63}, "method": "One cell of this glass, which learned potentials quenched from the melt and DFT then relaxed. One cell's values scatter about the glass's. Springs kept the hot anions from pairing. So fast a quench leaves more disorder than a real glass has, and the composition may really crystallise or unmix. VASP then calculated the cells in r²SCAN+rVV10 at one k-point, without spin. A cell counts as relaxed if no force is over 0.15 eV/Å. A learned potential proposes how the ions follow a strain or a field, and directions in which it slides are pinned. That can leave one cell's modulus a fifth too high. The moduli are Voigt's averages, an upper bound. Neighbours are counted within 1.32 times the cation's usual distance to its three nearest anions, and their means are over the cations. The mean bond length averages each kind of bond's median. The formation energy is from the elements' crystals and molecules, whose runs had their own cutoff and k-meshes, with no correction. The electrons' responses are plain r²SCAN's. The spectrum is of independent electrons on a finer mesh, with the empty bands raised by HSE06's shift. Tauc's line is fitted where α is 30,000 to 200,000 per cm, and no gap is given where it ends well below the cells' lowest transitions. The index is at 633 nm, from ε∞ in a finite field, with that spectrum's dispersion.", "check_against_measurements": {"summary": "Against measurements on dense films and bulk glasses of oxides and oxynitrides, this method's mean error, and its root-mean-square error in a change, were: density 1% low and 5% (45 cases); Young's modulus 18% low and 21% (29 cases); index 1% high and 3% (34 cases); dielectric constant κ 3% low and 37% (76 cases); Tauc gap 13% low and 23% (31 cases, and 1 with no value). Over amorphous materials of all sorts, they were 1% high and 2% for 50 bond lengths, and 1% high and 13% for 53 coordination numbers. No formation energy or thermal conductivity was compared.", "properties": {"density": {"bar": "met", "least_change_taken_as_resolved": "12%"}, "Young's modulus": {"bar": "missed, with an error in a change of 21% (23% among films), against a bar of 11% and 64% for predicting no change", "least_change_taken_as_resolved": "26%"}, "refractive index": {"bar": "missed, with an error in a change of 4.1% among films, against a bar of 3.5% and 19% for predicting no change", "least_change_taken_as_resolved": "7%"}, "dielectric constant κ": {"bar": "missed, with an error in a change of 37% (45% among films), against a bar of 15% and 90% for predicting no change", "least_change_taken_as_resolved": "57%"}, "Tauc gap": {"bar": "missed, with an error in a change of 23%, against a bar of 9% and 39% for predicting no change", "least_change_taken_as_resolved": "26%"}, "mean bond length": {"bar": "missed, with an error in a change of 2.7% among films, against a bar of 2% and 22% for predicting no change", "least_change_taken_as_resolved": "4%"}, "mean coordination number": {"bar": "missed, with an error in a change of 13% (15% among films), against a bar of 10% and 69% for predicting no change", "least_change_taken_as_resolved": "17%"}}}, "atoms_in_the_cell": {"Al": 14, "Hf": 12, "O": 65, "Ti": 10}, "density_g_per_cm3": 5.9, "youngs_modulus_gpa": 144.974, "mean_coordination": 5.583, "mean_bond_length_angstrom": 1.978, "formation_energy_ev_per_atom": -3.414, "static_dielectric_constant": 17.496, "refractive_index": 2.058, "tauc_gap_ev": 4.441, "bulk_modulus_gpa": 106.642, "shear_modulus_gpa": 56.923, "electronic_dielectric_constant": 4.085, "hse06_gap_between_levels_at_gamma_ev": 4.34, "failures": [], "structure_from_the_learned_potential": {"cubic_cell_side_angstrom": 10.468, "positions_angstrom": {"Al": [[9.198, 7.229, 7.518], [3.529, 3.967, 4.052], [1.502, 7.826, 8.55], [8.646, 1.714, 8.516], [6.149, 7.936, 6.848], [2.633, 7.041, 0.545], [3.555, 6.8, 4.981], [5.292, 2.278, 9.001], [5.664, 6.996, 0.796], [7.908, 5.488, 2.118], [4.522, 9.296, 4.756], [9.855, 4.62, 8.829], [8.786, 8.285, 5.024], [7.571, 9.181, 9.433]], "Hf": [[6.014, 3.145, 6.278], [5.447, 1.354, 3.476], [1.887, 2.609, 8.814], [7.712, 2.221, 1.297], [1.522, 4.983, 6.535], [9.668, 7.156, 0.412], [2.209, 1.608, 1.773], [7.69, 9.619, 2.723], [4.584, 3.932, 0.913], [7.008, 4.912, 9.187], [10.266, 10.441, 0.074], [4.92, 9.968, 0.637]], "O": [[7.821, 7.457, 6.287], [6.145, 6.03, 2.217], [0.474, 4.388, 2.886], [3.477, 6.007, 6.602], [5.788, 6.662, 8.046], [4.849, 9.354, 6.529], [8.339, 0.285, 9.592], [2.106, 8.33, 6.942], [9.421, 6.44, 2.238], [6.47, 8.504, 0.245], [6.404, 1.034, 5.586], [5.449, 4.065, 8.107], [8.625, 3.38, 9.327], [7.882, 5.308, 3.949], [7.916, 3.147, 5.519], [3.068, 7.048, 9.136], [8.666, 9.979, 4.477], [3.11, 3.473, 2.384], [0.061, 5.231, 10.39], [5.109, 0.4, 9.385], [8.463, 3.799, 2.157], [9.179, 0.961, 6.899], [1.632, 1.447, 3.582], [5.249, 5.581, 10.247], [6.584, 0.372, 1.3], [7.566, 7.872, 3.664], [8.56, 5.581, 8.074], [0.046, 1.403, 8.97], [2.916, 5.24, 0.573], [1.606, 6.576, 2.099], [7.832, 5.948, 0.307], [6.9, 1.902, 7.98], [0.645, 9.467, 8.716], [3.771, 2.645, 10.028], [4.116, 7.977, 0.998], [8.839, 7.972, 9.147], [5.673, 9.715, 3.442], [4.551, 1.822, 7.345], [6.05, 5.056, 5.668], [1.085, 10.369, 5.477], [0.433, 3.705, 7.787], [9.137, 9.02, 1.204], [9.979, 8.64, 6.518], [2.743, 4.325, 8.189], [10.23, 4.984, 5.268], [9.817, 2.183, 4.348], [3.824, 0.544, 4.758], [7.52, 1.323, 3.282], [0.447, 6.454, 7.847], [4.819, 2.927, 4.645], [1.074, 7.749, 10.378], [4.037, 0.795, 1.945], [1.322, 2.929, 0.395], [2.339, 3.473, 5.312], [1.881, 1.336, 7.224], [6.807, 9.317, 7.881], [5.769, 2.93, 2.212], [9.498, 1.305, 1.3], [4.188, 5.577, 3.883], [6.321, 3.145, 10.315], [1.771, 6.38, 4.942], [3.017, 8.438, 4.409], [5.287, 7.534, 5.17], [1.71, 0.11, 0.625], [10.33, 7.848, 4.202]], "Ti": [[2.3, 1.391, 5.242], [5.694, 0.333, 7.239], [0.493, 6.235, 3.469], [4.131, 5.768, 8.28], [0.358, 0.088, 7.308], [6.233, 6.114, 4.262], [9.187, 3.924, 4.251], [1.31, 8.503, 5.394], [8.489, 1.306, 5.11], [1.267, 4.586, 1.231]]}}, "structure_relaxed_by_dft": {"cubic_cell_side_angstrom": 10.436, "positions_angstrom": {"Al": [[9.177, 7.191, 7.505], [3.487, 3.948, 4.041], [1.501, 7.824, 8.508], [8.628, 1.692, 8.491], [6.122, 7.904, 6.835], [2.62, 7.055, 0.537], [3.53, 6.784, 4.97], [5.276, 2.281, 9.006], [5.652, 6.98, 0.796], [7.865, 5.442, 2.113], [4.501, 9.275, 4.728], [9.829, 4.553, 8.844], [8.739, 8.239, 5.012], [7.552, 9.155, 9.424]], "Hf": [[5.974, 3.133, 6.268], [5.452, 1.363, 3.476], [1.916, 2.55, 8.771], [7.739, 2.196, 1.266], [1.501, 4.974, 6.527], [9.642, 7.137, 0.439], [2.239, 1.629, 1.699], [7.666, 9.58, 2.706], [4.618, 3.959, 0.951], [6.985, 4.913, 9.154], [10.278, 10.397, 0.064], [4.9, 9.943, 0.662]], "O": [[7.79, 7.415, 6.283], [6.083, 5.946, 2.19], [0.529, 4.384, 2.887], [3.435, 6.013, 6.593], [5.779, 6.617, 8.02], [4.834, 9.324, 6.504], [8.327, 0.286, 9.59], [2.092, 8.397, 6.917], [9.373, 6.39, 2.248], [6.473, 8.482, 0.283], [6.363, 1.03, 5.573], [5.423, 4.042, 8.095], [8.6, 3.336, 9.339], [7.823, 5.261, 3.936], [7.865, 3.124, 5.48], [3.057, 7.05, 9.11], [8.601, 9.926, 4.485], [3.113, 3.465, 2.362], [0.068, 5.236, 10.357], [5.113, 0.393, 9.368], [8.476, 3.773, 2.154], [9.141, 0.949, 6.877], [1.636, 1.452, 3.502], [5.23, 5.584, 10.199], [6.588, 0.38, 1.291], [7.525, 7.818, 3.642], [8.565, 5.536, 8.06], [0.053, 1.396, 8.935], [2.926, 5.259, 0.606], [1.562, 6.618, 2.069], [7.795, 5.934, 0.32], [6.876, 1.898, 7.965], [0.61, 9.437, 8.678], [3.767, 2.644, 10.046], [4.112, 7.965, 1.002], [8.805, 7.932, 9.132], [5.648, 9.682, 3.404], [4.505, 1.813, 7.365], [6.017, 5.046, 5.672], [1.037, 10.333, 5.384], [0.45, 3.677, 7.788], [9.13, 8.994, 1.216], [9.931, 8.61, 6.495], [2.741, 4.307, 8.182], [10.176, 4.966, 5.272], [9.811, 2.173, 4.367], [3.795, 0.54, 4.733], [7.53, 1.306, 3.262], [0.471, 6.458, 7.794], [4.782, 2.924, 4.637], [1.068, 7.774, 10.339], [4.054, 0.818, 1.948], [1.317, 2.951, 0.346], [2.3, 3.467, 5.294], [1.855, 1.303, 7.157], [6.772, 9.281, 7.878], [5.799, 2.938, 2.233], [9.546, 1.307, 1.299], [4.153, 5.553, 3.881], [6.31, 3.155, 10.298], [1.748, 6.371, 4.931], [3.002, 8.413, 4.375], [5.259, 7.511, 5.156], [1.8, 0.152, 0.487], [10.279, 7.817, 4.192]], "Ti": [[2.254, 1.378, 5.179], [5.652, 0.327, 7.253], [0.489, 6.216, 3.444], [4.101, 5.732, 8.264], [0.35, 0.06, 7.244], [6.194, 6.081, 4.247], [9.155, 3.901, 4.241], [1.29, 8.475, 5.352], [8.452, 1.291, 5.088], [1.286, 4.576, 1.212]]}}, "run_times": ["melt and quench on the learned potential PET-MAD-S 1.6 (with VASP's single points, to correct its pressure), 6 runs (98 to 101 atoms): 7,170 to 9,465 s each on 4 vCPUs (AMD EPYC).", "r²SCAN+rVV10 relaxation in VASP, 6 runs (98 to 101 atoms): 324 to 812 s each on 16 vCPUs (AMD EPYC, Intel Xeon).", "r²SCAN response to a field in VASP, 4 runs (98 to 101 atoms): 1,383 to 2,356 s each on 16 vCPUs (AMD EPYC).", "r²SCAN+rVV10 force constants in VASP, 4 runs (98 to 101 atoms): 525 to 1,514 s each on 16 vCPUs (AMD EPYC, Intel Xeon).", "r²SCAN+rVV10 elastic constants in VASP, 6 runs (98 to 101 atoms): 1,073 to 2,122 s each on 16 vCPUs (AMD EPYC, Intel Xeon).", "HSE06 levels in VASP, 4 runs (98 to 101 atoms): 224 to 459 s each on 16 vCPUs (AMD EPYC).", "r²SCAN optical spectrum in VASP, 4 runs (98 to 101 atoms): 751 to 1,011 s each on 16 vCPUs (AMD EPYC)."]}